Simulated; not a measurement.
{"formula": "Sr2IrTaO6", "space_group": "Fm-3m", "property": "effective masses", "method": {"name": "r²SCAN without spin–orbit coupling or phonons, as the bare bands' conductivity masses, averaged over each edge's carriers at 300 K", "program": "The DFT code and BoltzTraP2 26.3.1", "known_error": "We have no test on the edges of a gap that may lie between d levels, whose masses depend strongly on the functional."}, "notes": ["The distance to the next band is the least at one k-point, among the states within 0.1 eV of the edge.", "Spin–orbit coupling on its heavy atoms can change the masses markedly.", "The remaining notes are on the crystal's structure and ground state.", "In our tests on compounds of Rh, Ir, Pd, Pt or Au with oxygen or a halogen, the gap in r²SCAN was typically 30 to 50% narrower than HSE06's, which may itself be too wide.", "With spin–orbit coupling a gap in r²SCAN is usually too narrow, so it needn't be nearer the real one than the gap without."], "structure": {"cell": {"a": 7.981}, "sites": [["Sr", "8c", 0.25, 0.25, 0.25], ["Ir", "4a", 0, 0, 0], ["Ta", "4b", 0.5, 0.5, 0.5], ["O", "24e", 0.2537, 0, 0]], "relaxed_in": "r²SCAN", "starting_structure": "a calculated one from the Alexandria database"}, "values": {"electron_mass_mₑ": 0.47, "electron_density_of_states_mass_mₑ": 3.9, "effective_density_of_conduction_states_at_300_K_per_cm3": 1.9e+20, "conduction_bottom_at": "Γ", "distance_to_the_next_conduction_band_eV": 0.0, "hole_mass_mₑ": 1.7, "hole_density_of_states_mass_mₑ": 11, "effective_density_of_valence_states_at_300_K_per_cm3": 8.6e+20, "valence_top_at": "X", "distance_to_the_next_valence_band_eV": 0.0}, "ground_state": {"method": "r²SCAN", "program": "dft", "energy_above_hull_meV_per_atom": 21, "magnetic_order": "none"}, "notes_on_the_results": {"notes": ["Two bands meet at the conduction bottom, to within 5 meV.", "Two bands meet at the valence top, to within 5 meV."]}, "run_times": {"this_property": ["r²SCAN single point with band energies, 3 runs (10 atoms, 4×4×4 k-mesh): from 6 s (bands at 2 k-points) to 11 s (bands at 130 k-points) on 4 vCPUs (AMD EPYC), summing to 24 s.", "r²SCAN single point with band energies, 4 runs (10 atoms, 4×4×4 k-mesh): from 6 s (bands at 245 k-points) to 11 s (bands at 320 k-points) on 16 vCPUs (AMD EPYC), summing to 33 s.", "BoltzTraP2, band interpolation and Boltzmann transport (10 atoms, 4 bands, 607 irreducible k-points): 19 s on 4 vCPUs (AMD EPYC).", "Together these used 12 vCPU-minutes."]}}